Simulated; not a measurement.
{"formula": "NH4Sn(C2O4)F", "space_group": "P2_1/c", "property": "orbital make-up of the electronic states", "method": {"name": "r²SCAN+rVV10, with Löwdin's projections of the states", "program": "our DFT code", "known_error": "In our tests on 61 crystals, our DFT code and VASP agreed within 0.05 eV on a centre and 1 point on a share nine times in ten, but another choice of orbitals often changes a share by 10 to 60% of itself, and typically moves a centre by 0.1 eV, or by 0.3 for an early metal's d and 0.7 for a metal's p."}, "notes": ["Our DFT code projects the states on free atoms' orbitals, made orthogonal by Löwdin's method, and our own script averages over energy, so counts and shares are approximate.", "A shell's centre is the mean energy of the middle 80% of its filled states, over all its element's atoms, and its marks are the means around their 10% and 90% points. Its count includes its share of the bonds, so a formally empty shell has one too.", "Energies are from the valence-band top, and states are counted down to −12 eV, or −17 for Sn 5s. A shell may have gaps between its marks, so its centre is a mean and needn't be a level. Weight in a distant band can pull a mark far out, and the centre too.", "The shares of the highest filled and the lowest empty state are means over any states that are degenerate with them. Those within 0.3 eV can differ, since a flatter band nearby can outweigh that state.", "The rest of the states lies in shells that aren't named, such as most elements' outer s, or in no orbital, as between the atoms.", "These states are calculated without spin–orbit coupling, which would split Sn 5p.", "The remaining notes are on the crystal's structure and ground state.", "The gap in r²SCAN+rVV10 is typically 20 to 30% too narrow, by our tests."], "caution": "Some of these results are doubtful; see the notes after them.", "values": {"filled_shells": {"N 2p": {"electrons_per_atom": 4.2, "centre_eV": -7.7, "lower_mark_eV": -8.4, "upper_mark_eV": -5.3}, "H 1s": {"electrons_per_atom": 0.5, "centre_eV": -7.91, "lower_mark_eV": -8.5, "upper_mark_eV": -7.0}, "Sn 5s": {"electrons_per_atom": 1.7, "centre_eV": -3.46, "lower_mark_eV": -8.6, "upper_mark_eV": -0.2}, "Sn 5p": {"electrons_per_atom": 1.1, "centre_eV": -3.41, "lower_mark_eV": -8.3, "upper_mark_eV": -0.4}, "C 2p": {"electrons_per_atom": 1.9, "centre_eV": -7.08, "lower_mark_eV": -11.5, "upper_mark_eV": -3.5}, "O 2p": {"electrons_per_atom": 4.7, "centre_eV": -4.07, "lower_mark_eV": -8.1, "upper_mark_eV": -1.2}, "F 2p": {"electrons_per_atom": 5.6, "centre_eV": -3.92, "lower_mark_eV": -6.0, "upper_mark_eV": -2.9}}, "shares_within_0.3_eV_of_the_valence_band_top_percent": {"O 2p": 41, "Sn 5s": 35, "Sn 5p": 14, "F 2p": 3, "C 2p": 3, "the rest": 4}, "shares_within_0.3_eV_of_the_conduction_band_bottom_percent": {"O 2p": 44, "C 2p": 41, "Sn 5p": 8, "Sn 5s": 1, "F 2p": 1, "the rest": 5}, "shares_of_the_highest_filled_state_percent": {"Sn 5s": 41, "O 2p": 34, "Sn 5p": 17, "F 2p": 3, "C 2p": 2, "the rest": 3}, "shares_of_the_lowest_empty_state_percent": {"O 2p": 41, "C 2p": 40, "Sn 5p": 13, "F 2p": 1, "the rest": 5}}, "structure": {"cell": {"a": 7.956, "b": 9.733, "c": 7.588, "beta": 110.99}, "sites": [["N", "4e", 0.1029, 0.1934, 0.3917], ["H", "4e", -0.019, 0.7422, 0.7097], ["H", "4e", 0.0309, 0.1428, 0.4601], ["H", "4e", 0.1638, 0.1275, 0.3273], ["H", "4e", 0.1973, 0.2447, 0.9872], ["Sn", "4e", 0.3681, 0.6822, -0.0078], ["C", "4e", 0.2762, 0.5195, 0.5571], ["C", "4e", 0.3042, 0.5122, 0.3648], ["O", "4e", 0.2582, 0.0875, 0.1356], ["O", "4e", 0.3231, 0.099, 0.7982], ["O", "4e", 0.275, 0.6405, 0.6218], ["O", "4e", 0.3065, 0.631, 0.2915], ["F", "4e", 0.101, 0.6259, 0.8907]], "relaxed_in": "r²SCAN+rVV10", "starting_structure": "a calculated one from the Materials Project"}, "ground_state": {"method": "r²SCAN+rVV10", "program": "our DFT code", "energy_above_hull_meV_per_atom": 99, "magnetic_order": "none"}, "notes_on_the_results": {"notes": ["What a shell has below the lowest energy that is counted, as in the 2s bands of N, O and F, is left out, so its count can be short. That limit may run through a band here, so the marks and centres of C 2p may depend on it."]}, "run_times": {"this_property": ["Our DFT code, r²SCAN+rVV10 single point with density of states (52 atoms, 48 k-points, 384-point k-mesh for the density of states): 2.1 min on 16 vCPUs (Intel Xeon)."]}}